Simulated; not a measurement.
{"formula": "C10H14", "space_group": "P2_1/c", "property": "spin–orbit splittings at the band edges", "method": {"name": "r²SCAN with spin–orbit coupling", "program": "dft", "known_error": "In our tests on 11 semiconductors with no atom heavier than tellurium, r²SCAN's split-off energies were typically 5% under the measured ones (in Carrier and Wei, arXiv:cond-mat/0403409), while its gaps are usually too narrow, and its spin splittings have had only one test against measurement (Sakano et al., arXiv:1205.3005)."}, "notes": ["The bands, and so the gap, were made self-consistent with spin–orbit coupling, with no atom moved.", "The crystal has an inversion, which with time reversal keeps every level twofold, so no band's spins are split.", "Coordinates of k are in the reciprocal axes of the conventional cell.", "The remaining notes are on the crystal's structure and ground state.", "In a crystal of molecules, the gap in r²SCAN+rVV10 was typically 35 to 45% narrower than by G₀W₀ in our tests."], "structure": {"cell": {"a": 4.643, "b": 15.292, "c": 7.107, "beta": 125.48}, "sites": [["C", "4e", 0.0283, 0.1316, 0.1821], ["C", "4e", 0.0411, 0.5855, 0.1938], ["C", "4e", 0.1056, 0.5379, 0.068], ["C", "4e", 0.118, 0.6087, 0.5641], ["C", "4e", 0.2699, 0.2098, 0.2784], ["H", "4e", 0.0985, 0.0904, 0.9232], ["H", "4e", 0.1306, 0.2317, 0.676], ["H", "4e", 0.2479, 0.6657, 0.6756], ["H", "4e", 0.3294, 0.5542, 0.0627], ["H", "4e", 0.3065, 0.555, 0.6293], ["H", "4e", 0.373, 0.2228, 0.4576], ["H", "4e", 0.4927, 0.1988, 0.2673]], "relaxed_in": "r²SCAN+rVV10", "starting_structure": "a measured one from the Crystallography Open Database"}, "values": {"r²SCAN_gap_without_the_coupling_eV": 4.0, "r²SCAN_gap_with_the_coupling_eV": 4.0, "valence_top_at": "zone-boundary point k = (0.5, 0, 0)", "conduction_bottom_at": "Γ", "valence_spin_splitting_meV": 0, "valence_spin_splitting_coefficient_α_eV_Å": 0, "conduction_spin_splitting_meV": 0, "conduction_spin_splitting_coefficient_α_eV_Å": 0}, "ground_state": {"method": "r²SCAN+rVV10", "program": "dft", "energy_above_hull_meV_per_atom": 209, "magnetic_order": "none"}, "notes_on_the_results": {"notes": ["Without the coupling, neither edge is a threefold level that lies clear of the other bands, so no split-off energy is given.", "The remaining notes are on the crystal's structure and ground state.", "Its volume ends 9% smaller and its cell's b ends 6% shorter than in the measured structure from which it began. The calculation leaves out thermal and zero-point expansion."]}, "run_times": {"this_property": ["r²SCAN single point (48 atoms, 24 k-points): 14 s on 4 vCPUs (Intel Xeon).", "r²SCAN single point (48 atoms, 96 k-points): 14 s on 16 vCPUs (Intel Xeon).", "r²SCAN single point with band energies, 2 runs (48 atoms, 24 k-points): 12 s (bands at 20 k-points) and 13 s (bands at 78 k-points) on 16 vCPUs (Intel Xeon).", "r²SCAN+SOC single point with band energies (48 atoms, 24 k-points, with a search for the band edges over many further k-points): 7 s on 16 vCPUs (AMD EPYC).", "Together these used 13 vCPU-minutes."]}}